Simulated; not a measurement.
{"series": "Kinks every 2.5 periods in the step along [001] between the (110) terraces of bcc crystals", "what_changes": "the crystal", "about": "These values are gathered from the members' own records, and the series may have further members that aren't given here. A pair of members is compared in the methods that have both. The methods disagree on it if two put it in opposite orders, each by more than any stated margin, and it's otherwise too close to tell if one is within that margin. Signs are counted likewise. A percentage is null where the mean size is within the margin. Agreement between methods doesn't show that they're right.", "quantities": [{"quantity": "the kink's energy, in meV", "methods_and_checks": [{"for": ["Mo"], "about": "Single points in VASP on PBEsol's structures, each stretched to the method's own bulk lattice, at 0 K and with no reconstruction. The slabs are about 24 Å thick, with 0.3 eV of smearing. The method missed our check against ten measured kink energies: r²SCAN+rVV10 was within about 35% on Cu, Ag and Ni, up to 53% high on Pt, and far off on Pb. It was far off on TiN too, in a comparison that isn't like for like."}, {"for": ["Ta"], "about": "Single points in VASP on PBEsol's structures, each stretched to the method's own bulk lattice, at 0 K and with no reconstruction. The slabs are about 12.5 Å thick, with 0.3 eV of smearing. The method missed our check against ten measured kink energies: r²SCAN+rVV10 was within about 35% on Cu, Ag and Ni, up to 53% high on Pt, and far off on Pb. It was far off on TiN too, in a comparison that isn't like for like."}, {"for": ["W"], "about": "Single points in VASP on PBEsol's structures, each stretched to the method's own bulk lattice, at 0 K and with no reconstruction. The slabs are about 18 Å thick, with 0.3 eV of smearing. The method missed our check against ten measured kink energies: r²SCAN+rVV10 was within about 35% on Cu, Ag and Ni, up to 53% high on Pt, and far off on Pb. It was far off on TiN too, in a comparison that isn't like for like."}], "members": [{"member": "Mo", "note": "A numerical check moves PBEsol's 22 meV by 11 meV, so the values may be off by about as much. In at least one method the cheapest pair of kinks has a negative energy, which would make the straight step unstable, unless it comes from numerical error or from the kinks' interaction at this close spacing.", "r²SCAN+rVV10": 0.0, "PBEsol": 22.0, "RPBE": -7.0, "LDA": 28.0}, {"member": "Ta", "r²SCAN+rVV10": 301.0, "PBEsol": 274.0, "RPBE": 257.0, "LDA": 267.0}, {"member": "W", "note": "A numerical check moves PBEsol's -53 meV by 24 meV, so the values may be off by about as much. In at least one method the cheapest pair of kinks has a negative energy, which would make the straight step unstable, unless it comes from numerical error or from the kinks' interaction at this close spacing."}]}]}